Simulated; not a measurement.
{"formula": "Cs2TlBiO4", "space_group": "I-4", "property": "Bader charges", "method": {"name": "r²SCAN, with Bader's analysis of the density", "program": "our DFT code", "known_error": "In our tests on over 100 crystals, our DFT code's and VASP's mean charges of an element differed by 0.01 e in the median, and by about 0.3 e at most, in perchlorates, where our DFT code's match a calculation with all the electrons."}, "notes": ["A Bader charge is not an oxidation state: in a salt it's usually smaller, and in an alloy it also counts how the atoms share the space.", "Our own script averages the atoms' charges, and gives any maximum of the density on a bond between two like atoms of a non-metal or metalloid to those atoms.", "The values leave out spin–orbit coupling.", "The remaining notes are on the crystal's structure and ground state.", "With spin–orbit coupling a gap in r²SCAN is usually too narrow, so it needn't be nearer the real one than the gap without."], "structure": {"cell": {"a": 6.587, "c": 8.702}, "sites": [["Cs", "2a", 0, 0, 0], ["Cs", "2c", 0, 0.5, 0.25], ["Tl", "2b", 0, 0, 0.5], ["Bi", "2d", 0, 0.5, 0.75], ["O", "8g", 0.1434, 0.249, 0.6231]], "relaxed_in": "r²SCAN", "starting_structure": "a calculated one from the Alexandria database"}, "values": {"mean_charges_e": {"Cs": 0.84, "Tl": 1.37, "Bi": 1.81, "O": -1.21}, "mean_basin_volumes_Å3": {"Cs": 35.2, "Tl": 21.8, "Bi": 23.0, "O": 18.4}}, "ground_state": {"method": "r²SCAN", "program": "our DFT code", "energy_above_hull_meV_per_atom": 74, "magnetic_order": "none"}, "notes_on_the_results": {"notes": ["The remaining notes are on the crystal's structure and ground state.", "At its size, the gap in r²SCAN is typically 20 to 40% too narrow, by our tests, and can be under half the real one."]}, "run_times": {"this_property": ["Our DFT code, r²SCAN single point with Bader charges (8 atoms, 192 k-points): 18 s on 4 vCPUs (Intel Xeon)."]}}